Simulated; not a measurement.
{"formula": "Ba3InGa", "space_group": "C2/m", "property": "orbital make-up of the electronic states", "method": {"name": "r²SCAN, with Löwdin's projections of the states", "program": "our DFT code", "known_error": "In our tests on 61 crystals, our DFT code and VASP agreed within 0.05 eV on a centre and 1 point on a share nine times in ten, but another choice of orbitals often changes a share by 10 to 60% of itself, and typically moves a centre by 0.1 eV, or by 0.3 for an early metal's d and 0.7 for a metal's p."}, "notes": ["Our DFT code projects the states on free atoms' orbitals, made orthogonal by Löwdin's method, and our own script averages over energy, so counts and shares are approximate."], "caution": "The crystal's structure or ground state is in some doubt; see the notes after the results.", "structure": {"cell": {"a": 18.644, "b": 4.601, "c": 10.051, "beta": 90.17}, "sites": [["Ba", "4i", 0.0564, 0, 0.3155], ["Ba", "4i", 0.2337, 0, 0.6936], ["Ba", "4i", 0.3959, 0, 0.0534], ["In", "4i", 0.4118, 0, 0.4199], ["Ga", "4i", 0.221, 0, 0.0574]], "relaxed_in": "r²SCAN", "starting_structure": "a calculated one from the Alexandria database"}, "values": {"filled_shells": null, "shares_at_the_fermi_level_percent": null}, "ground_state": {"method": "r²SCAN", "program": "our DFT code", "energy_above_hull_meV_per_atom": 72, "magnetic_order": "ferromagnetic", "kind_of_order_is_decided_in_this_method": false}, "notes_on_the_results": {"notes": ["A run for this analysis departs from the ground state's: a moment differs by 0.28 μB. So one of the two isn't converged, or they are in different states. For that reason its figures, which follow, don't count as the crystal's values. Filled states per atom, of the shells that this analysis covers, with their centre, and in brackets their mean energies around the 10% and the 90% mark: Ba 5p, 6.0 electrons at −14.32 eV (−14.66 to −14.09); In 5s, 1.7 electrons at −4.90 eV (−5.58 to −3.54); In 5p, 3.0 electrons at −0.82 eV (−3.70 to −0.18); Ga 4s, 1.5 electrons at −5.55 eV (−7.08 to −3.13); Ga 4p, 2.9 electrons at −1.31 eV (−6.60 to −0.21). Energies are from the Fermi level, and states are counted down to −17 eV. A shell may have gaps between its marks, and a little weight in a distant band can pull either one far out.", "A run for this analysis departs from the ground state's: a moment differs by 0.28 μB. So one of the two isn't converged, or they are in different states. For that reason its figures, which follow, don't count as the crystal's values. States at the Fermi level, per eV and per atom of each element: Ba 5d 0.482, In 5s 0.017, In 5p 0.535, Ga 4s 0.015 and Ga 4p 0.439. So the states there are 53% Ba 5d, 1% In 5s, 20% In 5p, 1% Ga 4s, 16% Ga 4p and 10% in other orbitals. The d shell of Ba is wide enough to take in part of its neighbours' states, so its share can be too high. All the states, of both spins, per eV and atom: 0.546 at the Fermi level. Below it they average 1.052 over 0.3 eV and 0.886 over 1.5 eV, and above it 0.784 and 1.121. Within 1.5 eV of the Fermi level, and averaged over about 0.1 eV, that density is highest (1.48) at +0.85 eV. It is lowest (0.42) at the lower end of that range.", "The remaining notes are on the crystal's structure and ground state.", "The magnetic order is undecided, since no order with opposed spins was tried. DFT often gives a metal weak moments that the real one lacks, so this one's may not be real."]}, "run_times": {"this_property": ["Our DFT code, r²SCAN single point with density of states, 4 runs (10 atoms, 1,575-point k-mesh for the density of states, spin-polarised): from 7.6 min (256 k-points) to 18 min (864 k-points) on 16 vCPUs (Intel Xeon), summing to 47 min.", "Of these, the runs added for the analysis of the shells (methods run: r²SCAN) used 6.7 vCPU-hours.", "Of these, the runs added for the analysis of the Fermi level (methods run: r²SCAN) used 5.9 vCPU-hours.", "A calculation may also rest on runs that weren't added for it."]}}